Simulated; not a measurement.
{"formula": "Fe5Si", "space_group": "P4/mmm", "property": "magnetocrystalline anisotropy and orbital moments", "method": {"name": "r²SCAN with spin–orbit coupling, in the projected form, by second variation, summed by tetrahedra", "program": "dft", "known_error": "On 20 ferromagnetic metals in our tests, given their measured structures and orders, it had the measured easy direction for 16 and the anisotropy constant within a factor of two for 10, but another order can reverse its sign. r²SCAN has no unique form for spins that can tilt. On 60 random magnets with small cells, in the DFT code but with smearing, older PAW data and coarser k-meshes, the spin–orbit part in its multicollinear form, which we trust less, differed from the projected form's by a median of 21%, and had the other sign for 6. In the projected form, second variation came within 10% of self-consistent runs for 56 of the 58 of those that had both."}, "notes": ["These values belong to the calculated collinear order, which may well not be the real one, and another order would have others.", "Spin–orbit coupling is added to the collinear state by second variation. In r²SCAN the spin moments within atomic spheres are Fe1 2.81, Fe2 2.30, Fe3 2.82, Si −0.12 μB.", "The anisotropy is for 0 K, and includes the dipolar energy. We haven't tested the orbital moments against measurements.", "An element's sites are numbered as they come in the structure.", "The remaining notes are on the crystal's structure and ground state.", "r²SCAN puts the magnetic metals Cr, Fe and Co too low in energy beside many of their compounds, so one that has been made can seem unstable, most of all where that element is among its competing phases.", "r²SCAN can give a metal moments that are too large, or that the real one lacks, and can choose the wrong order."], "caution": "The crystal's structure or ground state is in some doubt; see the notes after the results.", "structure": {"cell": {"a": 2.952, "c": 7.942}, "sites": [["Fe", "1a", 0, 0, 0], ["Fe", "2g", 0, 0, 0.3433], ["Fe", "2h", 0.5, 0.5, 0.1739], ["Si", "1d", 0.5, 0.5, 0.5]], "relaxed_in": "r²SCAN", "starting_structure": "a calculated one from the Alexandria database"}, "values": {"anisotropy_constant_MJ_per_m3": -0.52, "anisotropy_energy_meV_per_magnetic_atom": -0.045, "easy_plane_at_right_angles_to": "c", "direction_is_clear_of_the_k_point_error": true, "field_that_turns_it_out_of_the_plane_T": 0.63, "spin_magnetisation_T": 2.07, "orbital_moments_μB": {"spins along c": {"Fe1": 0.051, "Fe2": 0.043, "Fe3": 0.05, "Si": -0.002}, "spins along a": {"Fe1": 0.056, "Fe2": 0.055, "Fe3": 0.048, "Si": -0.002}}}, "ground_state": {"method": "r²SCAN", "program": "dft", "energy_above_hull_meV_per_atom": 55, "magnetic_order": "ferromagnetic", "kind_of_order_is_decided_in_this_method": false}, "notes_on_the_results": {"notes": ["The spins lie in the plane at right angles to c. Along c they cost 0.045 meV per magnetic atom more, so K = −0.52 MJ/m³, to within about 0.03 from the k-points and how they are summed.", "In meV per magnetic atom, the energy along a less that along c is made of −0.0301 from spin–orbit coupling in second variation with smearing, −0.0033 from removing the smearing and −0.0116 from the dipolar fields between the atoms (without a sample's shape). Half the change in each element's spin–orbit energy is Fe −0.0317, Si +0.0022. That splits what two elements cause together equally between them, and would add up to the first part if second order were exact.", "Orbital moments are means over a site's atoms, projected on orthogonalised (Löwdin) atomic orbitals, in second variation, and positive where parallel to the atom's spin.", "As a magnet it has no easy axis, and so no magnetic hardness.", "The dipolar part is summed over the spin density of the run without spin–orbit coupling. It leaves out each atom's field on itself, taking an atom to be all the points that lie nearest to it.", "In its projected form, r²SCAN sees the spin density only along the direction that is being tested, so a tilt of the spins away from that direction has no exchange field.", "The finest k-mesh has 6,760 points. The directions' energies are summed on it by tetrahedra, which have no smearing but converge more slowly with the k-mesh. The density, the spin and orbital moments and the elements' shares have a Gaussian smearing of 0.1 eV. The PAW data and the cutoff, of 561 eV, are the defaults of the DFT code.", "The remaining notes are on the crystal's structure and ground state.", "Another structure of this formula, one from Alexandria in space group P-3m1, lies 54 meV per atom below the crystal.", "The magnetic order is undecided, since the lowest states are too close to rank with confidence."]}, "run_times": {"this_property": ["r²SCAN single point (6 atoms, 845 k-points, spin-polarised): 20 s on 4 vCPUs (Intel Xeon).", "NumPy and SciPy, dipolar sum over the spin density: 3 s on 4 vCPUs (Intel Xeon).", "r²SCAN single point with force-theorem magnetic anisotropy, continued from the converged state (6 atoms, 845 k-points, 6,760-point k-mesh for the non-self-consistent bands, spin-polarised): 3.5 min on 4 vCPUs (Intel Xeon).", "Together these used 16 vCPU-minutes."]}}